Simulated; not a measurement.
{"formula": "BaAgInP2", "space_group": "C2/m", "property": "orbital make-up of the electronic states", "method": {"name": "r²SCAN+rVV10, with Löwdin's projections of the states", "program": "our DFT code", "known_error": "In our tests on 61 crystals, our DFT code and VASP agreed within 0.05 eV on a centre and 1 point on a share nine times in ten, but another choice of orbitals often changes a share by 10 to 60% of itself, and typically moves a centre by 0.1 eV, or by 0.3 for an early metal's d and 0.7 for a metal's p."}, "notes": ["Our DFT code projects the states on free atoms' orbitals, made orthogonal by Löwdin's method, and our own script averages over energy, so counts and shares are approximate.", "A shell's centre is the mean energy of the middle 80% of its filled states, over all its element's atoms, and its marks are the means around their 10% and 90% points. Its count includes its share of the bonds, so a formally empty shell has one too.", "Energies are from the valence-band top, and states are counted down to −12 eV, or −17 for Ba 5p, In 5s, In 5p and P 3p. A shell may have gaps between its marks, so its centre is a mean and needn't be a level. Weight in a distant band can pull a mark far out, and the centre too.", "The shares of the highest filled and the lowest empty state are means over any states that are degenerate with them. Those within 0.3 eV can differ, since a flatter band nearby can outweigh that state.", "The rest of the states lies in shells that aren't named, such as most elements' outer s, or in no orbital, as between the atoms. At the lowest empty state it is so large that the named shells are a poor description. Most metals' empty p shells aren't projected on, so their neighbours' counts and shares take in part of that weight.", "The empty d shell of Ba is projected on for the shares, and not for the counts.", "The d shell of Ba is wide enough to take in part of the neighbours' states, so its weight in the filled states can be too high.", "These states are calculated without spin–orbit coupling, which would split Ba 5p and In 5p."], "caution": "The crystal's structure or ground state is in some doubt; see the notes after the results.", "values": {"filled_shells": {"Ba 5p": {"electrons_per_atom": 6.0, "centre_eV": -13.91, "lower_mark_eV": -14.1, "upper_mark_eV": -13.2}, "Ag 4d": {"electrons_per_atom": 9.8, "centre_eV": -4.95, "lower_mark_eV": -5.9, "upper_mark_eV": -3.1}, "In 5s": {"electrons_per_atom": 1.1, "centre_eV": -6.8, "lower_mark_eV": -11.3, "upper_mark_eV": -3.4}, "In 5p": {"electrons_per_atom": 1.9, "centre_eV": null, "lower_mark_eV": null, "upper_mark_eV": -1.9}, "P 3p": {"electrons_per_atom": 4.3, "centre_eV": -2.75, "lower_mark_eV": -5.9, "upper_mark_eV": -1.0}}, "shares_within_0.3_eV_of_the_valence_band_top_percent": {"P 3p": 75, "Ag 4d": 14, "Ba 5d": 6, "In 5p": 1, "the rest": 4}, "shares_within_0.3_eV_of_the_conduction_band_bottom_percent": {"In 5s": 25, "P 3p": 21, "Ba 5d": 19, "In 5p": 5, "Ag 4d": 2, "the rest": 29}, "shares_of_the_highest_filled_state_percent": {"P 3p": 82, "Ag 4d": 13, "Ba 5d": 2, "the rest": 3}, "shares_of_the_lowest_empty_state_percent": {"P 3p": 18, "In 5s": 14, "In 5p": 6, "Ba 5d": 4, "Ag 4d": 2, "the rest": 56}}, "structure": {"cell": {"a": 13.183, "b": 4.313, "c": 9.307, "beta": 98.81}, "sites": [["Ba", "4i", 0.1623, 0, 0.1828], ["Ag", "4i", 0.163, 0, 0.5649], ["In", "4i", 0.4433, 0, 0.3094], ["P", "4i", 0.1253, 0, 0.8356], ["P", "4i", 0.3697, 0, 0.5804]], "relaxed_in": "r²SCAN+rVV10", "starting_structure": "a calculated one from the Alexandria database"}, "ground_state": {"method": "r²SCAN+rVV10", "program": "our DFT code", "energy_above_hull_meV_per_atom": 99, "magnetic_order": "none"}, "notes_on_the_results": {"notes": ["Part of In 5p lies far down, among the s bands, which pull its lower mark down to −11.0 eV, and can pull its centre too, which comes out at −5.18 eV, so neither is given as a value.", "The highest energy at which Ba 5p holds most of the states is −13.67 eV, and the next band begins 1.75 eV above that.", "The remaining notes are on the crystal's structure and ground state.", "In r²SCAN+rVV10, a gap as narrow as this crystal's is often half the real one, or less."]}, "run_times": {"this_property": ["Our DFT code, r²SCAN+rVV10 single point with density of states, 2 runs (10 atoms, 196 k-points, 1,176-point k-mesh for the density of states): 37 to 42 s each on 16 vCPUs (AMD EPYC).", "Of these, the runs added for the analysis of the shells (methods run: r²SCAN+rVV10) used 9.9 vCPU-minutes.", "Of these, the runs added for the analysis of the band edges (methods run: r²SCAN+rVV10) used 11 vCPU-minutes.", "A calculation may also rest on runs that weren't added for it."]}}